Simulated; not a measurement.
{"formula": "Y2ScPd9", "space_group": "P4/mmm", "property": "plasma frequency and Fermi velocity", "method": {"name": "r²SCAN", "program": "The DFT code and BoltzTraP2 26.3.1", "known_error": "In our tests on 28 metals, its plasma frequencies missed the measured ones by 13% in the median and were mostly too high, most of all in the magnets Fe and FeSn, at 1.7 and 2.6 times the measured."}, "notes": ["BoltzTraP2 interpolated the bands from 4416 irreducible k-points. The sums over the Fermi surface are at 300 K, without spin–orbit coupling. The plasma frequency is Drude's, unscreened. All electrons are taken to have one mean free path λ, which isn't calculated. Correlations that make electrons heavier are left out."], "structure": {"cell": {"a": 4.064, "c": 12.122}, "sites": [["Y", "2g", 0, 0, 0.3294], ["Sc", "1a", 0, 0, 0], ["Pd", "1c", 0.5, 0.5, 0], ["Pd", "2e", 0, 0.5, 0.5], ["Pd", "2h", 0.5, 0.5, 0.33], ["Pd", "4i", 0, 0.5, 0.1584]], "relaxed_in": "r²SCAN", "starting_structure": "a calculated one from the Alexandria database"}, "values": {"plasma_frequency_eV": 4.33, "rms_fermi_velocity_1e5_m_per_s": 5.31, "resistivity_times_mean_free_path_1e-16_ohm_m2": 16.2, "lowest_plasma_frequency_eV": 4.04, "highest_plasma_frequency_eV": 4.47, "resistivity_times_mean_free_path_along_best_axis_1e-16_ohm_m2": 15.5, "resistivity_times_mean_free_path_along_worst_axis_1e-16_ohm_m2": 17.7}, "ground_state": {"method": "r²SCAN", "program": "dft", "energy_above_hull_meV_per_atom": 4, "magnetic_order": "none"}, "notes_on_the_results": {"notes": ["The plasma frequency is 4.47 eV in the ab plane and 4.04 along c, with a root mean square of 4.33. On their own k-mesh, these sums have 0.42 states per eV and atom at the Fermi level.", "The resistivity times λ is 15.5 × 10⁻¹⁶ Ω m² in the ab plane and 17.7 along c, with a harmonic mean of 16.2."]}, "run_times": {"this_property": ["r²SCAN single point with band energies (12 atoms, 256 k-points, bands at 50 k-points): 23 s on 4 vCPUs (AMD EPYC).", "r²SCAN single point with band energies, 17 runs (12 atoms, 256 k-points): from 11 s (bands at 112 k-points) to 31 s (bands at 736 k-points) on 16 vCPUs (AMD EPYC), summing to 6.3 min.", "BoltzTraP2, band interpolation and Boltzmann transport, 5 runs (12 atoms, 8 bands): from 7 s (50 irreducible k-points) to 23 s (1,683 irreducible k-points) on 4 vCPUs (Intel Xeon), summing to 62 s.", "BoltzTraP2, band interpolation and Boltzmann transport (12 atoms, 8 bands, 4,416 irreducible k-points): 94 s on 32 vCPUs (AMD EPYC).", "Together these used 2.6 vCPU-hours."]}}